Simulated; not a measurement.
{"material": "amorphous Ta₁O₂.₁₄N₀.₂₄ on GaN", "family": "amorphous insulators on GaN and silicon carbide", "design": {"channel": "GaN", "host": "Ta", "guest": null, "share": 0.5, "nitrogen": 0.1}, "what": "one cell of amorphous Ta₁O₂.₁₄N₀.₂₄", "formula": "Ta29N7O62", "method": "Quenched from the melt with the learned potential PET-MAD, which also gave the vibrations, and relaxed with its cell in r²SCAN (our DFT code). The gap with vibrations is from one snapshot, so its difference from the gap at rest is noisy. A gap is at Γ. It passes over one filled level for every 20 anions, and up to as many empty ones that are spread over fewer than ten atoms. The optical permittivity is from r²SCAN in VASP.", "check_against_measurements": {"summary": "Barriers for holes were compared with 18 photoemission values from three groups, mostly of simple oxides on GaN. A change of insulator within one group's values was 0.63 eV off, against 1.03 eV for predicting no change, but among the metal oxides alone it was hardly better than predicting no change. Barriers for electrons failed the same check (1.6 eV off, no better than no change), and oxynitrides, the interface's own dipole and the other properties are unchecked.", "properties": {"barrier for holes": {"bar": "missed, with an error in a change of 0.63 eV, where 0.5 was allowed and predicting no change gives 1.03", "least_change_taken_as_resolved": "0.65 eV"}}, "failed": {"barrier for electrons": "an error in a change of 1.63 eV, against a bar of 0.50 and 1.60 for predicting no change"}}, "known_limit": "Against 12 measured cases on GaN and SiC, ten of this method's conduction edges were within about 0.8 eV, as often high as low. MgO's was about 3 eV too low, and that of an oxide of Al and Ti 1.5 eV too high. So a change in the barrier for electrons between insulators was no better than predicting none.", "caveats": ["By our own rule, a cell is partly crystallised if its cations' strongest Bragg peak is over half a perfect crystal's. Glassy ones have 0.15 to 0.4 of it, and some lie between.", "The hybrid's gaps of these glasses can miss those of real films by about 2 eV either way. Silica's is 9.9 eV against a measured 8.9 (Afanas'ev and Stesmans, 2000), and MgO's barriers on GaN are 2.3 eV for holes and 0.1 for electrons, against a measured 1.2 and 2.8 (Supardan and colleagues, 2019)."], "quench_ps": 13.8, "partly_crystallised": false, "density_g_cm3": 7.357, "optical_permittivity_zz": 4.433, "gap_ev": {"r2scan": 3.353, "hse06": 4.219, "dielectric_dependent_pbe0": 4.777, "dielectric_dependent_pbe0_with_vibrations": 4.736}, "cations": {"Ta": {"anions_around": 5.483, "median_bond_angstrom": 1.949}}, "largest_force_left_ev_angstrom": 0.061, "structure_from_learned_potential": {"lattice_angstrom": [[11.357, 0.0, 0.0], [0.0, 11.357, 0.0], [0.0, 0.0, 11.357]], "sites_fractional": [["Ta", 0.7234, 0.0588, 0.4064], ["O", 0.9784, 0.5873, 0.1431], ["N", 0.0854, 0.191, 0.224], ["O", 0.0172, 0.133, 0.4793], ["Ta", 0.186, 0.822, 0.0592], ["Ta", 0.7686, 0.516, 0.4497], ["Ta", 0.1233, 0.3725, 0.2883], ["Ta", 0.2698, 0.0092, 0.383], ["O", 0.7436, 0.747, 0.7466], ["O", 0.3525, 0.87, 0.4044], ["O", 0.6574, 0.0047, 0.2637], ["Ta", 0.862, 0.659, 0.6672], ["O", 0.4353, 0.3966, 0.1126], ["O", 0.0617, 0.4029, 0.8689], ["O", 0.6715, 0.5266, 0.1364], ["Ta", 0.0277, 0.2551, 0.8065], ["Ta", 0.3093, 0.6284, 0.8881], ["O", 0.3055, 0.0453, 0.845], ["Ta", 0.2421, 0.0811, 0.6988], ["O", 0.5735, 0.7632, 0.3423], ["O", 0.5897, 0.9051, 0.8206], ["O", 0.4723, 0.5833, 0.9186], ["O", 0.8664, 0.9431, 0.3901], ["O", 0.2731, 0.3172, 0.3179], ["O", 0.4756, 0.7441, 0.5888], ["Ta", 0.7779, 0.4024, 0.856], ["O", 0.1878, 0.2579, 0.7079], ["O", 0.3879, 0.6119, 0.3667], ["Ta", 0.4859, 0.0396, 0.7999], ["Ta", 0.5368, 0.5, 0.0446], ["Ta", 0.7337, 0.8457, 0.8896], ["O", 0.0823, 0.1733, 0.948], ["O", 0.0151, 0.7423, 0.3706], ["O", 0.1181, 0.3964, 0.1183], ["Ta", 0.0481, 0.5002, 0.0127], ["Ta", 0.0327, 0.9081, 0.7742], ["O", 0.217, 0.7119, 0.518], ["Ta", 0.5703, 0.011, 0.1161], ["O", 0.5996, 0.1347, 0.7248], ["N", 0.291, 0.7099, 0.7485], ["Ta", 0.411, 0.2585, 0.2184], ["O", 0.6996, 0.3522, 0.7231], ["O", 0.2576, 0.75, 0.2199], ["O", 0.3594, 0.1061, 0.2866], ["O", 0.3059, 0.4451, 0.5423], ["O", 0.1061, 0.8605, 0.9054], ["Ta", 0.6101, 0.7723, 0.5004], ["O", 0.7827, 0.1413, 0.572], ["O", 0.9851, 0.7672, 0.6898], ["N", 0.1495, 0.5316, 0.3334], ["O", 0.3065, 0.2227, 0.0889], ["O", 0.5908, 0.1581, 0.4594], ["Ta", 0.4482, 0.476, 0.4482], ["O", 0.5963, 0.5559, 0.4723], ["Ta", 0.1671, 0.1371, 0.085], ["Ta", 0.8148, 0.6083, 0.126], ["O", 0.9568, 0.2948, 0.6584], ["N", 0.8331, 0.1732, 0.3461], ["O", 0.4676, 0.8901, 0.1644], ["O", 0.1751, 0.9137, 0.6646], ["N", 0.1579, 0.6135, 0.9675], ["O", 0.5049, 0.0646, 0.9641], ["O", 0.757, 0.6925, 0.5273], ["O", 0.8702, 0.2665, 0.8745], ["O", 0.8029, 0.7572, 0.2105], ["Ta", 0.1702, 0.6863, 0.3609], ["O", 0.2641, 0.0881, 0.5244], ["Ta", 0.9043, 0.2571, 0.5026], ["Ta", 0.4318, 0.7452, 0.2501], ["O", 0.9977, 0.3551, 0.3993], ["Ta", 0.3365, 0.3497, 0.6779], ["N", 0.212, 0.9773, 0.0967], ["Ta", 0.9812, 0.0918, 0.3154], ["O", 0.063, 0.0766, 0.7468], ["O", 0.043, 0.7984, 0.1415], ["O", 0.8747, 0.9233, 0.8388], ["Ta", 0.6419, 0.2446, 0.5955], ["O", 0.8134, 0.5367, 0.297], ["O", 0.3893, 0.1882, 0.7082], ["O", 0.6388, 0.4059, 0.9459], ["O", 0.8473, 0.5376, 0.7759], ["O", 0.8659, 0.4886, 0.9938], ["O", 0.4779, 0.6393, 0.1424], ["N", 0.7486, 0.3571, 0.4937], ["O", 0.4888, 0.3679, 0.3369], ["O", 0.7666, 0.7129, 0.9871], ["O", 0.3265, 0.4535, 0.798], ["Ta", 0.9312, 0.8433, 0.2625], ["O", 0.9046, 0.546, 0.5478], ["O", 0.6544, 0.9245, 0.514], ["Ta", 0.3158, 0.803, 0.6214], ["O", 0.3309, 0.7663, 0.9846], ["O", 0.5427, 0.1744, 0.1636], ["O", 0.693, 0.9415, 0.0277], ["O", 0.116, 0.9647, 0.3442], ["O", 0.4978, 0.3594, 0.5913], ["O", 0.9365, 0.9921, 0.1832], ["O", 0.3942, 0.9568, 0.6704]]}, "structure_after_r2scan": {"lattice_angstrom": [[11.692, 0.032, 0.471], [0.032, 11.135, 0.201], [0.471, 0.201, 11.01]], "sites_fractional": [["Ta", 0.7249, 0.0625, 0.402], ["O", 0.9494, 0.6479, 0.028], ["N", 0.1083, 0.1861, 0.2265], ["O", 0.0148, 0.1121, 0.4839], ["Ta", 0.1992, 0.816, 0.0631], ["Ta", 0.7824, 0.5125, 0.4438], ["Ta", 0.1186, 0.3872, 0.2877], ["Ta", 0.2736, 0.0151, 0.3783], ["O", 0.7444, 0.7588, 0.7326], ["O", 0.3662, 0.8834, 0.4085], ["O", 0.6633, 0.0278, 0.2559], ["Ta", 0.8639, 0.661, 0.6612], ["O", 0.4311, 0.4356, 0.1036], ["O", 0.0501, 0.416, 0.8529], ["O", 0.654, 0.5338, 0.1589], ["Ta", 0.0262, 0.2529, 0.8154], ["Ta", 0.3203, 0.6172, 0.8782], ["O", 0.2897, 0.0464, 0.8622], ["Ta", 0.2365, 0.0695, 0.7079], ["O", 0.5821, 0.77, 0.3404], ["O", 0.5704, 0.891, 0.8261], ["O", 0.4837, 0.6023, 0.8945], ["O", 0.8543, 0.9337, 0.3891], ["O", 0.2719, 0.3399, 0.2965], ["O", 0.471, 0.7388, 0.5852], ["Ta", 0.781, 0.3962, 0.8695], ["O", 0.1913, 0.2521, 0.7154], ["O", 0.4131, 0.6083, 0.3658], ["Ta", 0.4692, 0.0284, 0.8063], ["Ta", 0.5431, 0.5371, 0.0378], ["Ta", 0.7119, 0.8382, 0.8877], ["O", 0.091, 0.1857, 0.9595], ["O", 0.9824, 0.7392, 0.4011], ["O", 0.058, 0.4146, 0.1332], ["Ta", 0.044, 0.5139, 0.9954], ["Ta", 0.0244, 0.8948, 0.7943], ["O", 0.2135, 0.7319, 0.4959], ["Ta", 0.5707, 0.0324, 0.115], ["O", 0.5894, 0.1249, 0.7327], ["N", 0.2742, 0.6792, 0.7307], ["Ta", 0.4077, 0.2818, 0.1993], ["O", 0.7128, 0.3315, 0.7382], ["O", 0.2748, 0.7552, 0.2239], ["O", 0.3609, 0.1227, 0.2741], ["O", 0.3205, 0.4352, 0.5434], ["O", 0.0915, 0.8465, 0.9303], ["Ta", 0.6129, 0.768, 0.5009], ["O", 0.7805, 0.1304, 0.5786], ["O", 0.9869, 0.7563, 0.6998], ["N", 0.1404, 0.5471, 0.329], ["O", 0.3164, 0.2419, 0.0654], ["O", 0.6039, 0.1676, 0.4632], ["Ta", 0.466, 0.4711, 0.4474], ["O", 0.6134, 0.5475, 0.4627], ["Ta", 0.1907, 0.1383, 0.0761], ["Ta", 0.8013, 0.5969, 0.1203], ["O", 0.9628, 0.279, 0.6625], ["N", 0.8526, 0.1675, 0.3419], ["O", 0.4702, 0.9142, 0.1797], ["O", 0.1717, 0.9042, 0.6779], ["N", 0.1859, 0.5901, 0.9879], ["O", 0.4863, 0.0622, 0.968], ["O", 0.7584, 0.6855, 0.5217], ["O", 0.874, 0.2552, 0.8914], ["O", 0.8048, 0.7554, 0.1974], ["Ta", 0.1405, 0.7085, 0.3502], ["O", 0.2609, 0.0885, 0.5254], ["Ta", 0.9059, 0.2392, 0.5116], ["Ta", 0.4375, 0.7586, 0.2613], ["O", 0.0044, 0.3499, 0.4108], ["Ta", 0.3412, 0.3396, 0.6849], ["N", 0.223, 0.9721, 0.1009], ["Ta", 0.9971, 0.0811, 0.313], ["O", 0.0607, 0.0683, 0.7673], ["O", 0.0696, 0.7661, 0.1889], ["O", 0.867, 0.9063, 0.8516], ["Ta", 0.6451, 0.2432, 0.6091], ["O", 0.8407, 0.5294, 0.2781], ["O", 0.3879, 0.1727, 0.7019], ["O", 0.6379, 0.4201, 0.951], ["O", 0.8375, 0.5409, 0.784], ["O", 0.8475, 0.4587, 0.0199], ["O", 0.488, 0.6817, 0.1246], ["N", 0.7609, 0.353, 0.4973], ["O", 0.49, 0.361, 0.3313], ["O", 0.711, 0.6952, 0.984], ["O", 0.3371, 0.4398, 0.8115], ["Ta", 0.9213, 0.8308, 0.2679], ["O", 0.9053, 0.5403, 0.5449], ["O", 0.6499, 0.9247, 0.5135], ["Ta", 0.3083, 0.7952, 0.6127], ["O", 0.3271, 0.7744, 0.9568], ["O", 0.5456, 0.2019, 0.1399], ["O", 0.6853, 0.9558, 0.0146], ["O", 0.1295, 0.9502, 0.3552], ["O", 0.5087, 0.358, 0.6027], ["O", 0.9658, 0.9762, 0.181], ["O", 0.379, 0.9437, 0.6812]]}, "run_times": ["r²SCAN and HSE06 on the channel's crystal in our DFT code (4 atoms): 11 s on 16 vCPUs (Intel Xeon).", "melt, quench and vibrations of the glass with PET-MAD, 6 runs (98 atoms): 808 to 2,066 s each on 4 vCPUs (AMD EPYC, Intel Xeon).", "r²SCAN relaxation of the glass in our DFT code, 6 runs (98 atoms): 106 to 384 s each on 16 vCPUs (AMD EPYC).", "levels of the glass in our DFT code, once with HSE06 and twice with dielectric-dependent PBE0, 6 runs (98 atoms): 179 to 394 s each on 16 vCPUs (AMD EPYC).", "melt and quench of the insulator on the channel with PET-MAD, 10 runs (278 atoms): 746 to 6,553 s each on 16 vCPUs (AMD EPYC, Intel Xeon).", "r²SCAN relaxation of the stack in our DFT code, 10 runs (368 atoms): 417 to 1,246 s each on 16 vCPUs (AMD EPYC, Intel Xeon)."]}